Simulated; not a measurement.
{"formula": "LiZnP", "space_group": "F-43m", "property": "relaxed structure and ground state", "method": {"name": "optB86b-vdW", "program": "VASP 6.6.1", "in_general": "The crystal is relaxed with density functional theory in VASP, a plane-wave PAW code, using optB86b-vdW, a nonlocal van der Waals functional, with spin. DFT starts from a learned potential's guess (PET-MAD or PET-OMat) where that lies near the starting structure, and from the starting structure too where the guess goes far. A few collinear magnetic orders are tried wherever a moment survives, and the relaxation keeps the starting symmetry unless such an order lowers it. All this is at 0 K, for perfectly ordered crystals, without zero-point energy, spin–orbit coupling or a Hubbard U. VASP gives the energies, forces and stresses, and our own optimiser moves the atoms and the cell, with the stress corrected for the finite cutoff."}, "structure": {"cell": {"a": 5.716}, "sites": [["Li", "4a", 0, 0, 0], ["Zn", "4b", 0.5, 0.5, 0.5], ["P", "4c", 0.25, 0.25, 0.25]], "relaxed_in": "optB86b-vdW", "starting_structure": "a measured one from the Crystallography Open Database", "before_relaxation": {"space_group": "F-43m", "cell": {"a": 5.779}, "sites": [["Li", "4a", 0, 0, 0], ["Zn", "4b", 0.5, 0.5, 0.5], ["P", "4c", 0.25, 0.25, 0.25]]}}, "values": {"volume_Å3_per_atom": 15.57, "density_g_per_cm3": 3.67, "formation_energy_eV_per_atom": -0.573, "band_gap_eV": 1.31, "least_direct_gap_eV": 1.56, "magnetic_order": "none"}, "measured": ["Measured at an unlisted temperature: a = 5.779 Å (Monatshefte für Chemie 80, 734, 1949; COD 1538772). The relaxed volume is 3.2% smaller."], "notes_on_the_results": {"notes": ["Relaxed LiZnP: space group F-43m, 3 atoms in the primitive cell, 15.57 Å³ per atom, 3.67 g/cm³", "Neighbours: Li has 4 P at 2.48 Å and 6 Zn at 2.86 Å [LiP₄ tetrahedron]. Zn has 4 P at 2.48 Å and 6 Li at 2.86 Å [ZnP₄ tetrahedron]. P has 4 Li at 2.48 Å and 4 Zn at 2.48 Å [PLi₄Zn₄ cube].", "Formation energy: −0.573 eV per atom, from bcc Li (space group Im-3m), hcp Zn (space group P6_3/mmc) and black P (space group Cmce; measured enthalpies start from red P or else from white P, which lies higher).", "Magnetism: no moments survive from a start with parallel spins.", "Band gap (optB86b-vdW): 1.31 eV, indirect, from Γ to X. The least direct gap is 1.56 eV, at Γ."]}, "run_times": {"this_calculation": ["VASP, optB86b-vdW single point, 2 runs (3 atoms): 8 s (5×5×5 k-mesh, spin-polarised, light settings) and 14 s (432 k-points) on 16 vCPUs (Intel Xeon).", "The learned potential PET-OMat, finite-difference Hessian to precondition DFT's relaxation (3 atoms): 9 s on 4 vCPUs (AMD EPYC).", "VASP, optB86b-vdW relaxation (3 atoms, 5×5×5 k-mesh, 3 steps): 21 s on 16 vCPUs (Intel Xeon).", "VASP, optB86b-vdW single point with band energies (3 atoms, 6×6×6 k-mesh, bands at 56 k-points): 14 s on 16 vCPUs (Intel Xeon).", "Together these used 16 vCPU-minutes."]}}